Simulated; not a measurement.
{"formula": "C20H15Br2NO", "space_group": "P-1", "property": "electric field gradients and quadrupole couplings", "method": {"name": "r²SCAN+rVV10", "program": "dft", "known_error": "In our tests on 74 crystals, 83 quadrupole couplings of various elements lay typically 10% from the measured ones, and within 25% four times in five, though small ones can be far off."}, "notes": ["The gradients are for atoms at rest. Vzz is the tensor's principal value of largest size. A coupling is the size of eQVzz/h, for the isotope's tabulated quadrupole moment Q (Stone, IAEA, INDC(NDS)-0833, 2021). A site's number counts its element's sites in the structure's order.", "Our tests had no ²H, and no ¹⁴N in a molecule. Where water or a CH₃, NH₃ or NH₄ group turns, a measured coupling is an average, and can be far smaller.", "The remaining notes are on the crystal's structure and ground state.", "In a crystal of molecules, the gap in r²SCAN+rVV10 was typically 35 to 45% narrower than by G₀W₀ in our tests."], "caution": "Some of these results are doubtful; see the notes after them.", "structure": {"cell": {"a": 7.572, "b": 8.051, "c": 14.516, "alpha": 80.87, "beta": 78.71, "gamma": 81.09}, "sites": [["C", "2i", -0.0405, 0.4543, 0.2142], ["C", "2i", -0.0308, 0.5543, 0.1264], ["C", "2i", 0.0122, 0.9539, 0.2554], ["C", "2i", 0.1647, 0.9302, 0.7394], ["C", "2i", 0.1174, 0.3802, 0.2474], ["C", "2i", 0.1371, 0.5838, 0.0724], ["C", "2i", 0.194, -0.0183, 0.8996], ["C", "2i", 0.2082, 0.5066, 0.5232], ["C", "2i", 0.213, 0.6795, 0.4974], ["C", "2i", 0.2552, 0.8983, 0.8191], ["C", "2i", 0.2956, 0.3958, 0.4597], ["C", "2i", 0.3205, 0.9383, 0.9611], ["C", "2i", 0.2867, 0.4065, 0.1924], ["C", "2i", 0.2949, 0.5112, 0.1057], ["C", "2i", 0.3063, 0.7397, 0.4094], ["C", "2i", 0.3874, 0.4519, 0.3692], ["C", "2i", 0.3916, 0.6275, 0.3463], ["C", "2i", 0.4276, 0.7949, 0.8328], ["C", "2i", 0.4624, 0.8265, 0.9208], ["C", "2i", 0.4538, 0.3157, 0.2245], ["H", "2i", -0.0036, 0.8277, 0.2418], ["H", "2i", 0.0588, 0.9427, 0.3226], ["H", "2i", 0.0697, 0.0678, 0.9113], ["H", "2i", 0.1543, 0.3909, 0.8998], ["H", "2i", 0.1151, 1.0036, 0.1982], ["H", "2i", 0.1713, 0.5681, 0.7437], ["H", "2i", 0.137, 0.4568, 0.5918], ["H", "2i", 0.1479, 0.7675, 0.5466], ["H", "2i", 0.1097, 0.2977, 0.3145], ["H", "2i", 0.1457, 0.6633, 0.0044], ["H", "2i", 0.3096, 0.982, 0.0289], ["H", "2i", 0.3167, 0.8736, 0.3898], ["H", "2i", 0.4045, 0.7494, 0.6679], ["H", "2i", 0.426, 0.5366, 0.065], ["H", "2i", 0.4191, 0.2285, 0.0488], ["O", "2i", 0.2251, 0.8681, 0.6637], ["N", "2i", 0.517, 0.667, 0.6901], ["Br", "2i", 0.288, 0.1613, 0.4993], ["Br", "2i", 0.477, 0.2773, 0.7697]], "relaxed_in": "r²SCAN+rVV10", "starting_structure": "a measured one from the Crystallography Open Database"}, "values": {"sites": {"C1": {"Vzz_1e21_V_per_m2": 3.05, "asymmetry": 0.07}, "C2": {"Vzz_1e21_V_per_m2": 3.19, "asymmetry": 0.13}, "C3": {"Vzz_1e21_V_per_m2": 0.71, "asymmetry": 0.89}, "C4": {"Vzz_1e21_V_per_m2": 4.67, "asymmetry": 0.39}, "C5": {"Vzz_1e21_V_per_m2": 2.8, "asymmetry": 0.19}, "C6": {"Vzz_1e21_V_per_m2": 3.14, "asymmetry": 0.04}, "C7": {"Vzz_1e21_V_per_m2": 2.93, "asymmetry": 0.09}, "C8": {"Vzz_1e21_V_per_m2": 2.53, "asymmetry": 0.32}, "C9": {"Vzz_1e21_V_per_m2": 3.23, "asymmetry": 0.13}, "C10": {"Vzz_1e21_V_per_m2": -1.01, "asymmetry": 0.56}, "C11": {"Vzz_1e21_V_per_m2": -3.06, "asymmetry": 0.72}, "C12": {"Vzz_1e21_V_per_m2": 2.11, "asymmetry": 0.08}, "C13": {"Vzz_1e21_V_per_m2": 1.99, "asymmetry": 0.82}, "C14": {"Vzz_1e21_V_per_m2": 2.93, "asymmetry": 0.21}, "C15": {"Vzz_1e21_V_per_m2": 2.53, "asymmetry": 0.34}, "C16": {"Vzz_1e21_V_per_m2": -1.66, "asymmetry": 0.67}, "C17": {"Vzz_1e21_V_per_m2": -3.05, "asymmetry": 0.76}, "C18": {"Vzz_1e21_V_per_m2": 0.97, "asymmetry": 0.94}, "C19": {"Vzz_1e21_V_per_m2": 2.61, "asymmetry": 0.31}, "C20": {"Vzz_1e21_V_per_m2": 3.64, "asymmetry": 0.7}, "H1": {"Vzz_1e21_V_per_m2": 2.77, "asymmetry": 0.02, "isotope": "2H", "quadrupole_coupling_size_MHz": 0.192, "highest_NQR_line_MHz": 0.145}, "H2": {"Vzz_1e21_V_per_m2": 2.86, "asymmetry": 0.03, "isotope": "2H", "quadrupole_coupling_size_MHz": 0.198, "highest_NQR_line_MHz": 0.15}, "H3": {"Vzz_1e21_V_per_m2": 2.93, "asymmetry": 0.05, "isotope": "2H", "quadrupole_coupling_size_MHz": 0.203, "highest_NQR_line_MHz": 0.155}, "H4": {"Vzz_1e21_V_per_m2": 2.9, "asymmetry": 0.05, "isotope": "2H", "quadrupole_coupling_size_MHz": 0.2, "highest_NQR_line_MHz": 0.153}, "H5": {"Vzz_1e21_V_per_m2": 2.81, "asymmetry": 0.02, "isotope": "2H", "quadrupole_coupling_size_MHz": 0.194, "highest_NQR_line_MHz": 0.147}, "H6": {"Vzz_1e21_V_per_m2": 2.9, "asymmetry": 0.05, "isotope": "2H", "quadrupole_coupling_size_MHz": 0.2, "highest_NQR_line_MHz": 0.153}, "H7": {"Vzz_1e21_V_per_m2": 2.87, "asymmetry": 0.07, "isotope": "2H", "quadrupole_coupling_size_MHz": 0.198, "highest_NQR_line_MHz": 0.152}, "H8": {"Vzz_1e21_V_per_m2": 2.79, "asymmetry": 0.08, "isotope": "2H", "quadrupole_coupling_size_MHz": 0.193, "highest_NQR_line_MHz": 0.148}, "H9": {"Vzz_1e21_V_per_m2": 2.84, "asymmetry": 0.07, "isotope": "2H", "quadrupole_coupling_size_MHz": 0.196, "highest_NQR_line_MHz": 0.151}, "H10": {"Vzz_1e21_V_per_m2": 2.85, "asymmetry": 0.06, "isotope": "2H", "quadrupole_coupling_size_MHz": 0.197, "highest_NQR_line_MHz": 0.15}, "H11": {"Vzz_1e21_V_per_m2": 2.99, "asymmetry": 0.05, "isotope": "2H", "quadrupole_coupling_size_MHz": 0.206, "highest_NQR_line_MHz": 0.158}, "H12": {"Vzz_1e21_V_per_m2": 2.86, "asymmetry": 0.07, "isotope": "2H", "quadrupole_coupling_size_MHz": 0.198, "highest_NQR_line_MHz": 0.152}, "H13": {"Vzz_1e21_V_per_m2": 1.77, "asymmetry": 0.3, "isotope": "2H", "quadrupole_coupling_size_MHz": 0.122, "highest_NQR_line_MHz": 0.101}, "H14": {"Vzz_1e21_V_per_m2": 2.91, "asymmetry": 0.05, "isotope": "2H", "quadrupole_coupling_size_MHz": 0.201, "highest_NQR_line_MHz": 0.153}, "H15": {"Vzz_1e21_V_per_m2": 2.98, "asymmetry": 0.05, "isotope": "2H", "quadrupole_coupling_size_MHz": 0.206, "highest_NQR_line_MHz": 0.157}, "O": {"Vzz_1e21_V_per_m2": -14.4, "asymmetry": 0.23, "isotope": "17O", "quadrupole_coupling_size_MHz": 8.93, "highest_NQR_line_MHz": 2.65}, "N": {"Vzz_1e21_V_per_m2": 5.52, "asymmetry": 0.99, "isotope": "14N", "quadrupole_coupling_size_MHz": 2.73, "highest_NQR_line_MHz": 2.72}, "Br1": {"Vzz_1e21_V_per_m2": 76.4, "asymmetry": 0.14, "Vzz_axis": "towards a neighbouring C", "isotope": "79Br", "quadrupole_coupling_size_MHz": 570, "highest_NQR_line_MHz": 286}, "Br2": {"Vzz_1e21_V_per_m2": 77.3, "asymmetry": 0.11, "Vzz_axis": "towards a neighbouring C", "isotope": "79Br", "quadrupole_coupling_size_MHz": 577, "highest_NQR_line_MHz": 289}}}, "ground_state": {"method": "r²SCAN+rVV10", "program": "dft", "energy_above_hull_meV_per_atom": 254, "magnetic_order": "none"}, "notes_on_the_results": {"notes": ["By Löwdin's projections, Br1's p orbital along the axis of Vzz holds 1.18 electrons, and the two across it 1.94 each on average; Br2's p orbital along the axis of Vzz holds 1.18 electrons, and the two across it 1.94 each on average. These counts move charge from anions to cations, so they compare only between sites with like neighbours, and to about 0.03 electron. In our tests such counts followed large changes of a gradient, but not always those of about 10%.", "Where the asymmetry is near 1, Vzz's sign and axis say little.", "The remaining notes are on the crystal's structure and ground state.", "Its volume ends 6% smaller and its cell's a ends 7% shorter than in the measured structure from which it began. The calculation leaves out thermal and zero-point expansion."]}, "run_times": {"this_property": ["r²SCAN+rVV10 single point with electric field gradients (78 atoms, 60 k-points): 47 s on 16 vCPUs (Intel Xeon).", "r²SCAN+rVV10 single point (78 atoms, 60 k-points): 86 s on 16 vCPUs (Intel Xeon).", "Together these used 35 vCPU-minutes."]}}